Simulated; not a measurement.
{"material": "amorphous Al₀.₇Nd₀.₃O₁.₅ on monolayer WS₂", "family": "amorphous insulators on monolayer channels", "design": {"channel": "WS2", "host": "Al", "guest": "Nd", "share": 0.3, "nitrogen": 0}, "what": "band alignment of amorphous Al₀.₇Nd₀.₃O₁.₅ and monolayer WS₂, as the mean of 11 stacks", "method": "A stack is periodic, with one perfect trigonal prismatic sheet of 12 formula units between the two faces of a film of the insulator. The film was melted and quenched alone by the learned potential PET-MAD, with every mass set to 25 u, and four hydrogens on each face, which extra anions balance (two H₂O in an oxide). Restraints kept it within 21 Å, the anions apart, and each hydrogen on an anion near its face. That potential, with D3's dispersion, laid the sheet on the film and set the stack's height. Then r²SCAN+rVV10 relaxed its atoms for up to about eight steps at Γ, and r²SCAN at one other k-point lined up the sheet and the film's middle by the potentials at their atoms. The insulator's edges are medians over 6 cells of the glass alone, which PET-MAD quenched and r²SCAN relaxed. They are from PBE0 with 1/ε∞ of exact exchange, in one snapshot of PET-MAD's zero-point and 300 K vibrations. The sheet is cut from the 2H crystal, as r²SCAN+rVV10 relaxes that. Its edges are the free sheet's in HSE06, each moved as spin–orbit coupling moves r²SCAN's. The code is our DFT code, but for the crystal, the spin–orbit shifts and the glass's ε∞, which are VASP's. VASP is version 6.6.1, in our patched build r9 for the channel, and our patched build r10 for the permittivity. Stacks and cells of the glass are tested by their structures, with limits of our own, and those that fail are left out of the means. A stack fails if its film flew apart in the melt, if its film is polarised, if it holds a molecule of N₂, or if it partly crystallised. A cell of the glass fails for either of the last two reasons, and also counts as partly crystallised if neighbouring cations' bond-order vectors q₆ overlap by over 0.5 on average. One with a bond between two anions is also run in r²SCAN on 2×2×2 k-points, and fails unless it has a gap of at least 0.5 eV there. Any that fail several tests are counted under only one. The method's own check against measurements was made without these tests. A film counts as polarised if its ions' formal charges, such as −2 for O, add up to a dipole of over 15 e Å, or if its potential varies by over 1 eV with depth. That potential is r²SCAN's at the atoms, less the bulk glass's, averaged over each of six layers 3 Å deep, and without the part that the two surfaces share in the median of this design's films. PET-MAD gives forces in two ways, as the gradient of its energy and by a quicker direct prediction, which needn't agree with it. The glass alone was quenched with the gradient. The stacks, and the glasses in the method's own check against measurements, were quenched with the direct forces. The optical permittivity is from r²SCAN in VASP.", "check_against_measurements": {"summary": "This method failed its check, against 20 barriers for holes by photoemission on MoS₂ and WS₂ of one or more layers. A change of insulator was 1.31 eV off (root mean square), where 0.5 was allowed and predicting no change gives 1.28. The values were 1.0 eV off, and the worst, one each of TiO₂ and ZnO, 2.5 eV. Three changes of channel on silica were 0.95 eV off, against 0.57. Six conduction edges by internal photoemission were from 0.4 eV too low to 1.4 eV too high. These figures are from before hydrogen was tethered to the anions in the melt. The channel's gap, which the barrier for electrons subtracts, is unchecked, as are the density, the permittivity and the bonds.", "properties": {}}, "known_limit": "Where our DFT code holds a lanthanide's 4f shell in the core, it uses pslibrary's PAW files with an added f projector. That projector was set by agreement with VASP, so a repeat in VASP isn't wholly independent.", "caveats": ["A stack has a gap if r²SCAN gives it over 0.3 eV at its one k-point. The others are averaged in, and the mean is unsound if they are the majority.", "The learned potential treated Nd as La. DFT has Nd with its 4f shell in the core, so the edges leave out any 4f levels.", "By our own rule, a cell is partly crystallised if its cations' strongest Bragg peak is over half a perfect crystal's. Glassy ones have 0.15 to 0.4 of it, and some lie between.", "The hybrid's gaps of these glasses can miss those of real films by about 2 eV either way. Silica's is 9.9 eV against a measured 8.9 (Afanas'ev and Stesmans, 2000).", "The quick quench leaves defects in some films, such as molecules of water, or silicon with under four anions."], "caution": "Some of these results are doubtful; see the notes after them.", "against_photoemission": "This very pair wasn't compared. In the check's Al₂O₃ on monolayer WS₂, the barrier for holes is 0.32 eV above one group's measured value. This design may miss by another amount.", "percent_of_stacks_with_a_gap": 100.0, "channel_gap_ev": 2.09, "values": {"electron_barrier_ev": 2.778, "hole_barrier_ev": 1.687, "insulator_gap_ev": 6.554, "density_g_cm3": 4.356, "optical_permittivity": 3.114}, "standard_errors_of_sampling": {"electron_barrier_ev": 0.175, "hole_barrier_ev": 0.181, "insulator_gap_ev": 0.066, "density_g_cm3": 0.021, "optical_permittivity": 0.01}, "standard_deviation_between_stacks_ev": 0.554, "with_the_glass_edges_from": {"r2scan": {"electron_barrier_ev": 2.051, "hole_barrier_ev": 0.181}, "hse06": {"electron_barrier_ev": 2.304, "hole_barrier_ev": 0.951}, "dielectric_dependent_pbe0_at_rest": {"electron_barrier_ev": 2.863, "hole_barrier_ev": 1.801}}, "tests_of_the_structures": {"stacks": {"calculated": 16, "passed": 11, "polarised": 5}, "cells_of_the_glass": {"calculated": 6, "passed": 6}}, "estimate_for_four_sheets": {"how": "No such stack was calculated. Four free sheets' edges are placed by the potentials at their outermost sheet's atoms, in the monolayer's line-up. They are from a 6×6 k-mesh, which can widen the gap by about 0.1 eV.", "electron_barrier_ev": 2.813, "hole_barrier_ev": 2.068, "channel_gap_ev": 1.674}, "definitions": "The barrier for holes is the channel's valence edge less the insulator's, and that for electrons is the insulator's conduction edge less the channel's. By our own rule, the glass's valence edge passes over one filled level for every 20 anions, which in oxides usually puts it 0.2 to 0.7 eV under the highest, and with nitrogen can put it further. Its conduction edge passes over up to as many empty levels that are spread over fewer than ten atoms.", "notes_on_the_results": {"caveats": ["The barriers rest on the dipoles of the film's faces, which the potential and the assumed amount of hydrogen set, and the standard errors leave that out. The potential feels no long-range field, and nothing keeps a film unpolarised. So a stack's barriers are for the film's middle, between faces whose own can differ by up to 1 eV in the stacks that count. An insulator that is grown on a sheet may meet it quite differently, and its screening of the sheet's gap isn't included."]}, "run_times": ["r²SCAN and HSE06 on the channel in our DFT code, 2 runs (3 to 12 atoms): 22 to 28 s each on 16 vCPUs (AMD EPYC, Intel Xeon).", "melt and quench of the film with PET-MAD, 16 runs (137 atoms): 819 to 2,213 s each on 4 vCPUs (AMD EPYC, Intel Xeon).", "relaxation of the sheet on the film with PET-MAD and D3, 16 runs (173 atoms): 257 to 993 s each on 4 vCPUs (AMD EPYC, Intel Xeon).", "r²SCAN+rVV10 relaxation of the stack in our DFT code, 16 runs (173 atoms): 75 to 126 s each on 16 vCPUs (AMD EPYC, Intel Xeon).", "melt, quench and vibrations of the glass with PET-MAD, on its energy's gradient, 6 runs (115 atoms): 2,290 to 3,091 s each on 4 vCPUs (Intel Xeon).", "r²SCAN relaxation of the glass in our DFT code, 6 runs (115 atoms): 107 to 1,157 s each on 16 vCPUs (AMD EPYC, Intel Xeon).", "levels of the glass in our DFT code, once with HSE06 and twice with dielectric-dependent PBE0, 6 runs (115 atoms): 227 to 377 s each on 16 vCPUs (AMD EPYC, Intel Xeon)."]}